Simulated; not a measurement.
{"material": "amorphous SiO₂/largely crystalline HfO₂ with an oxide layer of 75% Mg and 25% Li", "family": "dipole layers between amorphous silica and largely crystalline hafnia", "design": {"dopant": "Mg", "codopant": "Li", "share": 25}, "added_cations_1e14_per_cm2": {"Li": 1.81, "Mg": 5.44}, "method": "Learned potentials made this structure. NEP89 quenched the two films, and PET-MAD relaxed them, and then, with every mass set to 25 u, melted the middle of the stack at 5000 K, held it at 3200 K for 4.5 ps, cooled it to 1400 K in 9 ps and then to 100 K, and relaxed it. r²SCAN at 500 eV (PAW, Γ point, dipole correction) then relaxed it for up to 12 steps, towards 0.12 eV/Å. Atoms tagged 0 stayed where the potentials put them, and those tagged 2 moved as one body. The undoped stacks' and crystalline oxides' values were calculated beforehand in the DFT code, with the same PAW files. A threshold shift is the vacuum step of a blank, which is the same stack with a layer of HfO₂, less this stack's.", "check_against_measurements": "This method missed its check: for six elements, differences between mean shifts were 0.32 V off, where 0.25 was allowed and predicting no change gives 0.44. That supports a large change's direction, and not its size. The other quantities are unchecked. No measured shift was compared for Li.", "limits": "There is no silicon channel, gate metal or fixed charge, and the layer was put at the interface by hand. The potentials have no explicit long-range electrostatics. PET-MAD's energies favour large dipoles more than r²SCAN's do, so it probably exaggerates differences between layers. The slab's free faces can set its gap. The melt's height is fixed by an assumed volume for each oxide, which the added thickness mostly repeats.", "note": "This is one small glass. Its step scatters from glass to glass by 0.6 to 1.2 V, depending on the layer, so only the mean of many is a prediction. A state's shares are as the DFT code divides it among the atoms, and another division would give other shares.", "zero_of_the_shifts": "The blank only adds HfO₂ to HfO₂, which should shift nothing, yet its vacuum step lies 0.26 ± 0.05 V from that of the stack with no layer, for an unknown cause. So the zero of these shifts is unsure by about that much, and those from the blank were mostly more negative than the measured ones.", "threshold_shift_of_all_cells_V": {"mean": -0.521, "standard_error": 0.086, "cells": 126, "mean_from_the_stack_with_no_layer": -0.262}, "r2SCAN": {"vacuum_step_hafnia_less_silica_eV": -1.514, "slab_gap_eV": 3.854, "highest_filled_state_shares": {"Si": 0.04, "O": 0.94, "Hf": 0.0, "Mg": 0.01, "Li": 0.0}, "lowest_empty_state_shares": {"Si": 0.01, "O": 0.42, "Hf": 0.56, "Mg": 0.0, "Li": 0.0}, "threshold_shift_V": 0.121, "largest_force_left_eV_per_angstrom": 0.096, "dopants": {"Li": {"effective_coordination_number": 3.04, "oxygen_bond_angstrom": 1.924, "share_of_its_oxygens_on_Si": 0.67, "share_of_its_oxygens_on_Hf": 0.5}, "Mg": {"effective_coordination_number": 3.86, "oxygen_bond_angstrom": 1.984, "share_of_its_oxygens_on_Si": 0.68, "share_of_its_oxygens_on_Hf": 0.32}}, "Si_O_Si_bridges": 40, "oxygens_on_one_Si": 15, "O_O_bonds": 0}, "structure_from_the_learned_potentials": {"cell_angstrom": [10.5, 10.5, 28.0], "elements": "Si O O O O O O O O O Si Si O Si O O O O O Si O O Si Si Si O O Si O O O O O Si Si Si Si O O O Si O Si O O Si O Si O O O O O O O Si Si O O Si O Si Si O O Si O O O O O Si Hf Hf O Hf Hf O O O Hf O Hf O O O O O O O O O O O Hf Hf O O O O O O O O O O O Hf O O O Hf O Hf Hf O Hf O O Hf O Hf Hf O O Hf O O Hf O O Hf Hf O Hf O O O Hf O Hf O O Hf O O Mg O Mg Li O Mg Li Mg O O Mg O Mg", "tags": "010010000000111110100001100110100011110101010110101010110010011000011110111212122212222222211122112221121221121212111212122211122111212111121221111111111111111", "positions_angstrom": [[1.001, 0.464, 6.338], [0.751, 9.504, 10.24], [0.733, 9.462, 5.711], [10.414, 1.648, 5.996], [0.318, 0.25, 15.006], [9.079, 9.995, 8.675], [3.467, 5.588, 7.55], [7.79, 6.24, 5.35], [2.524, 7.428, 5.725], [0.857, 7.606, 7.663], [3.625, 1.691, 6.802], [9.263, 5.832, 5.932], [7.516, 9.024, 10.496], [5.923, 8.155, 14.001], [1.871, 2.061, 14.134], [6.426, 7.406, 15.312], [4.732, 7.467, 12.971], [1.061, 4.887, 7.899], [1.799, 10.47, 12.596], [0.24, 6.236, 8.293], [2.949, 3.075, 7.288], [9.174, 3.035, 8.029], [0.988, 7.881, 6.06], [3.104, 7.073, 12.72], [3.123, 4.158, 11.309], [4.939, 6.402, 5.402], [7.831, 2.153, 5.972], [1.681, 0.443, 14.174], [10.344, 6.444, 9.854], [4.55, 7.909, 7.482], [7.472, 3.149, 12.689], [6.599, 3.22, 8.029], [0.977, 0.293, 7.944], [2.572, 4.368, 8.162], [0.441, 2.66, 11.081], [0.047, 0.048, 9.231], [9.519, 5.254, 10.651], [5.524, 7.136, 9.736], [10.41, 6.859, 5.34], [4.773, 1.632, 13.822], [3.802, 6.824, 6.517], [7.922, 2.292, 10.231], [9.294, 2.764, 6.406], [8.169, 4.804, 9.799], [5.089, 1.95, 6.134], [4.655, 0.465, 14.898], [3.029, 4.24, 9.694], [7.906, 3.385, 9.007], [2.011, 2.875, 11.566], [3.947, 0.714, 8.035], [6.779, 4.612, 14.707], [9.305, 6.053, 7.557], [0.193, 1.448, 10.049], [6.349, 5.993, 7.512], [0.099, 4.055, 10.388], [8.261, 2.039, 11.856], [7.565, 9.588, 9.006], [6.233, 4.165, 5.575], [10.386, 8.581, 12.514], [6.339, 5.727, 5.905], [6.504, 0.295, 8.78], [5.0, 0.583, 9.224], [1.183, 9.132, 11.759], [2.498, 0.951, 5.89], [7.126, 8.416, 7.987], [6.422, 2.822, 6.442], [9.533, 4.225, 5.68], [9.317, 5.585, 12.208], [8.759, 9.308, 16.912], [2.265, 7.167, 14.062], [4.492, 0.68, 10.669], [5.906, 7.376, 8.217], [1.572, 2.555, 18.607], [8.75, 2.63, 18.439], [6.774, 9.211, 19.017], [8.599, 6.934, 22.231], [5.082, 8.054, 18.536], [1.595, 8.188, 20.647], [10.371, 9.262, 18.978], [1.598, 0.214, 20.842], [3.348, 9.6, 21.131], [5.097, 8.188, 20.649], [6.501, 5.601, 16.365], [10.351, 5.784, 22.655], [3.347, 2.977, 22.602], [8.598, 5.462, 20.845], [10.348, 8.224, 22.604], [5.096, 2.938, 20.645], [6.844, 2.976, 22.601], [6.847, 8.226, 22.606], [3.349, 0.537, 22.655], [1.545, 6.379, 16.957], [3.376, 1.416, 18.717], [7.171, 8.157, 12.984], [3.348, 4.349, 21.13], [10.348, 9.599, 21.133], [3.049, 10.348, 14.943], [6.616, 6.787, 18.196], [10.348, 2.976, 22.6], [6.847, 0.537, 22.66], [1.598, 2.939, 20.646], [5.217, 4.119, 17.362], [1.591, 1.246, 16.962], [3.348, 5.786, 22.658], [4.311, 8.77, 16.824], [8.597, 8.188, 20.649], [5.1, 0.213, 20.841], [10.359, 10.468, 17.232], [3.261, 3.929, 19.033], [5.097, 5.463, 20.842], [1.637, 3.748, 16.86], [6.847, 9.599, 21.135], [4.415, 3.481, 11.947], [1.599, 6.934, 22.229], [5.046, 2.524, 18.486], [8.63, 6.648, 16.547], [8.409, 7.999, 18.384], [8.597, 0.212, 20.846], [1.543, 9.092, 17.004], [5.098, 1.684, 22.229], [10.383, 1.37, 18.872], [8.598, 1.684, 22.23], [5.097, 6.934, 22.231], [6.846, 5.787, 22.655], [4.355, 6.092, 16.1], [3.183, 10.4, 17.328], [6.897, 1.987, 18.686], [10.348, 0.537, 22.656], [1.599, 1.686, 22.229], [9.461, 1.855, 16.625], [10.14, 6.764, 18.656], [1.436, 7.78, 18.578], [6.846, 4.35, 21.13], [8.214, 4.328, 17.519], [10.349, 4.35, 21.13], [3.29, 9.323, 19.063], [10.433, 4.015, 18.876], [3.386, 6.735, 18.708], [10.013, 5.338, 17.132], [1.6, 5.464, 20.839], [0.525, 2.609, 15.524], [3.344, 8.227, 22.601], [8.597, 2.938, 20.647], [3.224, 5.19, 17.407], [5.488, 9.674, 14.395], [2.464, 8.131, 11.649], [5.745, 3.365, 13.471], [9.869, 2.465, 12.273], [2.956, 7.623, 15.787], [8.207, 8.154, 15.506], [2.891, 5.6, 12.007], [6.245, 7.772, 11.29], [0.153, 6.791, 13.047], [8.534, 4.457, 13.709], [8.085, 0.56, 12.3], [10.034, 4.32, 15.185], [3.624, 1.621, 12.181], [4.775, 0.999, 16.455], [8.558, 9.27, 12.152]]}, "structure_after_r2SCAN": {"cell_angstrom": [10.5, 10.5, 28.0], "elements": "Si O O O O O O O O O Si Si O Si O O O O O Si O O Si Si Si O O Si O O O O O Si Si Si Si O O O Si O Si O O Si O Si O O O O O O O Si Si O O Si O Si Si O O Si O O O O O Si Hf Hf O Hf Hf O O O Hf O Hf O O O O O O O O O O O Hf Hf O O O O O O O O O O O Hf O O O Hf O Hf Hf O Hf O O Hf O Hf Hf O O Hf O O Hf O O Hf Hf O Hf O O O Hf O Hf O O Hf O O Mg O Mg Li O Mg Li Mg O O Mg O Mg", "tags": "010010000000111110100001100110100011110101010110101010110010011000011110111212122212222222211122112221121221121212111212122211122111212111121221111111111111111", "positions_angstrom": [[1.001, 0.464, 6.338], [0.727, 9.368, 10.074], [0.733, 9.462, 5.711], [10.414, 1.648, 5.996], [-0.199, -0.103, 14.598], [9.079, 9.995, 8.675], [3.467, 5.588, 7.55], [7.79, 6.24, 5.35], [2.524, 7.428, 5.725], [0.857, 7.606, 7.663], [3.625, 1.691, 6.802], [9.263, 5.832, 5.932], [7.467, 9.005, 10.5], [5.524, 7.96, 13.986], [1.416, 1.782, 14.059], [5.825, 7.038, 15.234], [4.428, 7.37, 12.855], [1.061, 4.887, 7.899], [1.643, 10.26, 12.411], [0.24, 6.236, 8.293], [2.949, 3.075, 7.288], [9.174, 3.035, 8.029], [0.988, 7.881, 6.06], [2.862, 6.86, 12.565], [3.039, 3.916, 11.268], [4.939, 6.402, 5.402], [7.831, 2.153, 5.972], [1.261, 0.174, 13.969], [10.331, 6.387, 9.864], [4.55, 7.909, 7.482], [7.252, 3.041, 12.552], [6.599, 3.22, 8.029], [0.977, 0.293, 7.944], [2.572, 4.368, 8.162], [0.302, 2.566, 11.119], [0.033, 0.009, 9.198], [9.444, 5.238, 10.654], [5.49, 7.13, 9.723], [10.41, 6.859, 5.34], [4.354, 1.359, 13.797], [3.802, 6.824, 6.517], [7.934, 2.243, 10.184], [9.294, 2.764, 6.406], [8.116, 4.802, 9.78], [5.089, 1.95, 6.134], [4.151, 0.185, 14.854], [2.966, 4.118, 9.68], [7.906, 3.385, 9.007], [1.884, 2.706, 11.552], [3.947, 0.714, 8.035], [6.266, 4.357, 14.494], [9.305, 6.053, 7.557], [0.112, 1.352, 10.091], [6.349, 5.993, 7.512], [-0.009, 3.992, 10.483], [8.127, 1.945, 11.807], [7.565, 9.588, 9.006], [6.233, 4.165, 5.575], [10.209, 8.438, 12.337], [6.339, 5.727, 5.905], [6.504, 0.295, 8.78], [4.973, 0.435, 9.21], [1.025, 8.918, 11.578], [2.498, 0.951, 5.89], [7.126, 8.416, 7.987], [6.422, 2.822, 6.442], [9.533, 4.225, 5.68], [9.126, 5.568, 12.192], [8.076, 8.82, 16.597], [1.863, 6.944, 13.803], [4.428, 0.328, 10.645], [5.906, 7.376, 8.217], [0.816, 2.032, 18.337], [7.989, 2.101, 18.136], [6.028, 8.679, 18.733], [7.814, 6.346, 21.957], [4.369, 7.502, 18.272], [0.81, 7.601, 20.372], [9.611, 8.734, 18.677], [0.814, -0.374, 20.567], [2.563, 9.013, 20.856], [4.313, 7.601, 20.374], [5.823, 5.133, 16.202], [9.566, 5.197, 22.38], [2.563, 2.39, 22.327], [7.813, 4.874, 20.571], [9.563, 7.636, 22.329], [4.311, 2.35, 20.371], [6.059, 2.389, 22.327], [6.062, 7.639, 22.332], [2.564, -0.05, 22.381], [0.845, 5.906, 16.677], [2.59, 0.878, 18.547], [6.888, 8.079, 13.09], [2.563, 3.761, 20.856], [9.563, 9.011, 20.859], [2.565, 10.048, 14.81], [5.921, 6.246, 18.018], [9.564, 2.388, 22.325], [6.062, -0.051, 22.386], [0.814, 2.351, 20.371], [4.49, 3.626, 17.117], [0.877, 0.759, 16.7], [2.564, 5.199, 22.383], [3.64, 8.343, 16.602], [7.812, 7.601, 20.374], [4.315, -0.375, 20.567], [9.652, 9.98, 16.94], [2.492, 3.395, 18.745], [4.312, 4.875, 20.568], [0.847, 3.28, 16.64], [6.063, 9.012, 20.861], [4.306, 3.118, 11.786], [0.815, 6.346, 21.954], [4.283, 1.981, 18.18], [7.964, 6.164, 16.37], [7.72, 7.505, 18.103], [7.812, -0.375, 20.572], [0.837, 8.616, 16.714], [4.314, 1.096, 21.954], [9.609, 0.826, 18.572], [7.813, 1.097, 21.956], [4.312, 6.346, 21.957], [6.061, 5.2, 22.381], [3.7, 5.66, 15.929], [2.453, 9.922, 17.123], [6.14, 1.506, 18.431], [9.564, -0.051, 22.381], [0.814, 1.098, 21.954], [8.756, 1.368, 16.304], [9.448, 6.239, 18.445], [0.722, 7.276, 18.301], [6.062, 3.762, 20.856], [7.479, 3.823, 17.25], [9.564, 3.762, 20.855], [2.488, 8.751, 18.793], [9.649, 3.46, 18.636], [2.649, 6.197, 18.451], [9.33, 4.814, 16.946], [0.816, 4.876, 20.564], [-0.196, 2.172, 15.198], [2.559, 7.64, 22.326], [7.812, 2.35, 20.372], [2.504, 4.673, 17.143], [5.089, 9.453, 14.441], [2.254, 7.86, 11.437], [5.5, 2.977, 13.333], [9.724, 2.33, 12.309], [2.342, 7.164, 15.612], [7.671, 7.606, 15.232], [2.855, 5.335, 11.997], [6.094, 7.842, 11.281], [-0.006, 6.713, 13.034], [8.082, 4.452, 13.565], [7.892, 0.487, 12.296], [9.398, 3.952, 14.989], [3.395, 1.291, 12.036], [4.131, 0.648, 16.432], [8.386, 9.195, 12.246]]}, "run_times": ["melt and quench of 2 cells with the learned potential PET-MAD, 64 runs (159 atoms): 2,486 to 4,878 s each on 4 vCPUs (AMD EPYC, Intel Xeon).", "r²SCAN relaxation, 127 runs (159 atoms): 87 to 1,360 s each on 16 vCPUs (AMD EPYC, Intel Xeon).", "HSE06 single point, 4 runs (159 atoms): 569 to 758 s each on 16 vCPUs (Intel Xeon)."]}